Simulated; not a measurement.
{"formula": "HfAl2", "space_group": "P6_3/mmc", "property": "relaxed structure and ground state", "method": {"name": "B3LYP", "program": "dft", "in_general": "The crystal is relaxed with density functional theory in a plane-wave PAW code, using B3LYP, a hybrid functional that was fitted to molecules, with a fifth of exact exchange, with spin. DFT starts from a learned potential's guess (PET-MAD or PET-OMat) where that lies near the starting structure, and from the starting structure too where the guess goes far. A few collinear magnetic orders are tried wherever a moment survives, and the relaxation keeps the starting symmetry unless such an order lowers it. All this is at 0 K, for perfectly ordered crystals, without zero-point energy, spin–orbit coupling, a Hubbard U or long-range dispersion forces. Here r²SCAN relaxes each crystal first and searches its magnetic orders. B3LYP then relaxes it again on a coarser k-mesh, and its energy is corrected to the usual mesh by the change that r²SCAN shows between the two. In HSE06, where we tested it, that leaves an error of about 2 meV per atom in an insulator, and up to 20 in a metal. Where both functionals give a crystal no moments and a gap of over 0.15 eV, and r²SCAN shows that the coarser mesh displaces its structure, that is corrected in the same way."}, "notes": ["B3LYP began from r²SCAN's result, and ran on a coarser k-mesh. Its energy is corrected to the usual mesh by the change that r²SCAN shows between the two, which in a metal leaves it uncertain by 5 to 20 meV per atom."], "structure": {"cell": {"a": 5.263, "c": 8.74}, "sites": [["Hf", "4f", "1/3", "2/3", 0.0663], ["Al", "2a", 0, 0, 0], ["Al", "6h", 0.829, 0.658, 0.25]], "relaxed_in": "B3LYP", "starting_structure": "a calculated one from the Materials Project", "before_relaxation": {"space_group": "P6_3/mmc", "cell": {"a": 5.221, "c": 8.656}, "sites": [["Hf", "4f", "1/3", "2/3", 0.0648], ["Al", "2a", 0, 0, 0], ["Al", "6h", 0.8293, 0.6586, 0.25]]}}, "values": {"volume_Å3_per_atom": 17.47, "density_g_per_cm3": 7.37, "formation_energy_eV_per_atom": -0.483, "band_gap_eV": 0.0, "magnetic_order": "none"}, "notes_on_the_results": {"notes": ["Relaxed HfAl₂: space group P6_3/mmc, 12 atoms in the primitive cell, 17.47 Å³ per atom, 7.37 g/cm³", "Neighbours: Hf has 12 Al (6 at 3.08, 3 at 3.09 and 3 at 3.14 Å) and 4 Hf (1 at 3.21 and 3 at 3.25 Å). Al1 has 6 Al at 2.68 Å and 6 Hf at 3.09 Å [icosahedron]. Al2 has 6 Al (2 at 2.56, 2 at 2.68 and 2 at 2.70 Å) and 6 Hf (4 at 3.08 and 2 at 3.14 Å) [icosahedron].", "Formation energy: −0.483 eV per atom, from hcp Hf (space group P6_3/mmc) and fcc Al (space group Fm-3m).", "Magnetism: no moments. No lower state with moments came from a search in r²SCAN.", "r²SCAN had relaxed the crystal to 17.08 Å³ per atom.", "Band gap (B3LYP): none, so it is a metal."]}, "run_times": {"this_calculation": ["r²SCAN single point, 6 runs (12 atoms): from 6 s (196 k-points, spin-polarised, light settings) to 19 s (600 k-points) on 4 vCPUs, summing to 60 s.", "r²SCAN single point (12 atoms, 600 k-points): 4 s on 16 vCPUs (AMD EPYC).", "r²SCAN relaxation (12 atoms, 245 k-points, 5 steps): 3 s on one H100 GPU.", "B3LYP relaxation (12 atoms, 75 k-points, 5 steps): 3.0 min on 16 vCPUs (AMD EPYC).", "Together these used 53 vCPU-minutes and 3 s of an H100."]}}